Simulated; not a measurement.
{"formula": "BaAuZn2", "space_group": "R3m", "property": "Mössbauer parameters", "of": {"nucleus": "197Au"}, "method": {"name": "r²SCAN", "program": "dft", "known_error": "Those of linear gold(I) were 11 to 38% too small, and those of square-planar gold(III) up to 1.9 mm/s off, most of all where the measured one is near zero."}, "notes": ["Spin–orbit coupling is left out, which can move the gradients at and beside Au. In our tests it moved some heavy elements' by next to nothing, and Bi's in Bi₂Se₃ by over half.", "The line was fitted to shifts from −1.47 to +2.45 mm/s, so one outside that range may be further off."], "structure": {"cell": {"a": 4.497, "c": 17.327}, "sites": [["Ba", "3a", 0, 0, 0], ["Au", "3a", 0, 0, 0.1938], ["Zn", "3a", 0, 0, 0.5071], ["Zn", "3a", 0, 0, 0.8098]], "relaxed_in": "r²SCAN", "starting_structure": "a calculated one from the Alexandria database"}, "values": {"sites": {"Au": {"isomer_shift_mm_per_s": null, "quadrupole_splitting_mm_per_s": 3.46, "Vzz_1e21_V_per_m2": 32.6, "asymmetry": 0, "Vzz_axis": "along c"}}}, "ground_state": {"method": "r²SCAN", "program": "dft", "energy_above_hull_meV_per_atom": 53, "magnetic_order": "none"}, "notes_on_the_results": {"notes": ["The parameters are for atoms at rest. Velocities are for the γ ray of 77.3 keV. The splitting has the sign of eQVzz, for the ground level's tabulated quadrupole moment Q of +547 mb (Stone, IAEA, INDC(NDS)-0833, 2021).", "At Au the isomer shift comes out as +4.70 mm/s.", "By Löwdin's projections in the DFT code, Au's d orbitals hold 9.74 electrons, and dxy + dx²−y² − (dxz + dyz)/2 − dz² is −0.02, with z along the axis of Vzz. These counts move charge from anions to cations, so they compare only between sites with like neighbours, and to about 0.03 electron. A positive imbalance makes Vzz more positive, but uneven p orbitals, which aren't counted, often outweigh it.", "The isomer shift is against a source in Pt, from the density at the nucleus by a straight line that is fitted to the measured shifts of 12 sites. It misses those by nearly a fifth of their range, so the shift isn't given as a value."]}, "run_times": {"this_property": ["r²SCAN single point with electric field gradients (4 atoms, 12,800 k-points): 2.3 min on 4 vCPUs (Intel Xeon).", "r²SCAN single point with electric field gradients on a coarser k-mesh as a check (4 atoms, 5,324 k-points): 58 s on 4 vCPUs (Intel Xeon).", "r²SCAN single point (4 atoms, 2,560 k-points): 49 s on 4 vCPUs (Intel Xeon).", "Together these used 16 vCPU-minutes."]}}